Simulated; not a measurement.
{"formula": "LaY2Ru", "space_group": "Cmcm", "property": "Mössbauer parameters", "of": {"nucleus": "99Ru"}, "method": {"name": "r²SCAN", "program": "dft", "known_error": "In our tests its isomer shifts missed 11 measured ones by 0.06 mm/s on average, of a range of 1.9."}, "notes": ["The parameters are for atoms at rest. Velocities are for the γ ray of 89.4 keV. The coupling is eQVzz, for the excited level's tabulated quadrupole moment Q of +231 mb (Stone, IAEA, INDC(NDS)-0833, 2021).", "The hyperfine field rests on the calculated magnetic order, leaves out its orbital and dipolar parts, which can be as large, and isn't given as a value. In our tests on two oxides, with parallel spins, it was 0.9 and 2.9 times the measured one.", "The isomer shift is against Ru metal, from the density at the nucleus by a straight line that is fitted to the measured shifts of 11 sites. Four of those are complex ions, which we calculated in salts of our own choice. We haven't compared this nucleus's calculated couplings with measured ones.", "The gradients are those of the magnetic state, whose order, uneven filling of the orbitals or slight distortion can give a site a gradient or an asymmetry that the structure's symmetry forbids."], "caution": "The crystal's structure or ground state is in some doubt; see the notes after the results.", "values": {"sites": {"Ru": {"isomer_shift_mm_per_s": 0.16, "quadrupole_coupling_mm_per_s": -0.82, "Vzz_1e21_V_per_m2": -10.6, "asymmetry": 0.27, "Vzz_axis": "along c", "contact_hyperfine_field_T": null}}}, "structure": {"cell": {"a": 3.875, "b": 12.397, "c": 9.556}, "sites": [["La", "4c", 0, 0.0831, 0.25], ["Y", "8f", 0, 0.3533, 0.0749], ["Ru", "4c", 0, 0.737, 0.25]], "relaxed_in": "r²SCAN", "starting_structure": "a calculated one from the Alexandria database"}, "ground_state": {"method": "r²SCAN", "program": "dft", "energy_above_hull_meV_per_atom": 38, "magnetic_order": "ferromagnetic", "kind_of_order_is_decided_in_this_method": false}, "notes_on_the_results": {"notes": ["At Ru the calculation gives a contact hyperfine field of −4.6 T, counted as positive along the crystal's net spin moment.", "By Löwdin's projections, Ru's d orbitals hold 7.57 electrons, and dxy + dx²−y² − (dxz + dyz)/2 − dz² is +0.06, with z along the axis of Vzz. These counts move charge from anions to cations, so they compare only between sites with like neighbours, and to about 0.03 electron. A positive imbalance makes Vzz more positive, but uneven p orbitals, which aren't counted, often outweigh it.", "The remaining notes are on the crystal's structure and ground state.", "Another structure of this formula, one from Alexandria in space group Pnma, lies 38 meV per atom below the crystal.", "The magnetic order is undecided, since a rougher run with opposed spins, which are slight within the atomic spheres, ended near or below parallel spins and wasn't followed up. DFT often gives a metal weak moments that the real one lacks, so this one's may not be real."]}, "run_times": {"this_property": ["r²SCAN single point with electric field gradients, 2 runs (8 atoms, spin-polarised): 51 s (864 k-points) and 85 s (1,800 k-points) on 16 vCPUs (AMD EPYC).", "r²SCAN single point (8 atoms, 432 k-points, spin-polarised): 39 s on 16 vCPUs (AMD EPYC).", "Together these used 47 vCPU-minutes."]}}